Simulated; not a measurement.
{"formula": "Na3Y2NpS6", "space_group": "C2/m", "property": "orbital make-up of the electronic states", "method": {"name": "r²SCAN, with Löwdin's projections of the states", "program": "our DFT code", "known_error": "In our tests on 61 crystals, our DFT code and VASP agreed within 0.05 eV on a centre and 1 point on a share nine times in ten, but another choice of orbitals often changes a share by 10 to 60% of itself, and typically moves a centre by 0.1 eV, or by 0.3 for an early metal's d and 0.7 for a metal's p."}, "notes": ["Our DFT code projects the states on free atoms' orbitals, made orthogonal by Löwdin's method, and our own script averages over energy, so counts and shares are approximate.", "A shell's centre is the mean energy of the middle 80% of its filled states, over all its element's atoms, and its marks are the means around their 10% and 90% points. Its count includes its share of the bonds, so a formally empty shell has one too.", "In reality the 5f states of Np are much changed by spin–orbit coupling and by correlation, which are left out, so their figures are only a rough guide.", "The shares of the highest filled and the lowest empty state are means over any states that are degenerate with them. Those within 0.3 eV can differ, since a flatter band nearby can outweigh that state.", "The rest of the states lies in shells that aren't named, such as most elements' outer s, or in no orbital, as between the atoms. Most metals' empty p shells aren't projected on, so their neighbours' counts and shares take in part of that weight.", "The d shells of Y and Np are wide enough to take in part of the neighbours' states, so their weight in the filled states can be too high.", "The remaining notes are on the crystal's structure and ground state.", "A partly filled 5f shell has several states in r²SCAN, and a calculation can end in one that is up to 0.1 eV per atom above the lowest, with another gap and another ranking of the magnetic orders.", "The ground state's moments on neptunium are the spins alone, without the orbital moments that spin–orbit coupling brings. The real moments on neptunium, and their order, may be quite different, or they may vanish.", "r²SCAN puts the filled 5f levels of neptunium too high and the empty ones too low, so the real gap may be much wider than r²SCAN's.", "With spin–orbit coupling a gap in r²SCAN is usually too narrow, so it needn't be nearer the real one than the gap without.", "r²SCAN can choose the wrong magnetic order, or give one to a crystal that really has none."], "caution": "The crystal's structure or ground state is in some doubt; see the notes after the results.", "values": {"filled_shells": {"Y 4d": {"electrons_per_atom": 1.7, "centre_eV": null, "lower_mark_eV": null, "upper_mark_eV": -2.5}, "Np 6d": {"electrons_per_atom": 1.9, "centre_eV": null, "lower_mark_eV": null, "upper_mark_eV": -2.7}, "Np 5f": {"electrons_per_atom": 4.2, "centre_eV": -0.32, "lower_mark_eV": -2.0, "upper_mark_eV": -0.1}, "S 3p": {"electrons_per_atom": 4.9, "centre_eV": -3.08, "lower_mark_eV": -4.2, "upper_mark_eV": -2.2}}, "shares_within_0.3_eV_of_the_valence_band_top_percent": {"Np 5f": 89, "S 3p": 7, "Y 4d": 3, "the rest": 1}, "shares_within_0.3_eV_of_the_conduction_band_bottom_percent": {"Y 4d": 49, "Np 6d": 23, "S 3p": 9, "Np 5f": 8, "the rest": 11}, "shares_of_the_highest_filled_state_percent": {"Np 5f": 82, "S 3p": 14, "Y 4d": 3, "the rest": 1}, "shares_of_the_lowest_empty_state_percent": {"Y 4d": 55, "Np 6d": 26, "S 3p": 8, "the rest": 11}}, "structure": {"cell": {"a": 6.965, "b": 12.051, "c": 7.017, "beta": 109.26}, "sites": [["Na", "2a", 0, 0, 0], ["Na", "4g", 0, 0.3329, 0], ["Y", "4h", 0, 0.1661, 0.5], ["Np", "2d", 0, 0.5, 0.5], ["S", "4i", 0.237, 0, 0.7309], ["S", "8j", 0.2469, 0.3302, 0.7297]], "relaxed_in": "r²SCAN", "starting_structure": "a calculated one from the Alexandria database"}, "ground_state": {"method": "r²SCAN", "program": "our DFT code", "energy_above_hull_meV_per_atom": 2, "magnetic_order": "antiferromagnetic"}, "notes_on_the_results": {"notes": ["Part of Y 4d lies far down, among the s bands, which pull its lower mark down to −12.4 eV, and can pull its centre too, which comes out at −4.31 eV, so neither is given as a value.", "Part of Np 6d lies far down, among the s bands, which pull its lower mark down to −12.9 eV, and can pull its centre too, which comes out at −4.95 eV, so neither is given as a value.", "Energies are from the valence-band top, and states are counted down to −12 eV, or −17 for Y 4d, Np 6d and S 3p. A shell may have gaps between its marks, so its centre is a mean and needn't be a level. Weight in a distant band can pull a mark far out, and the centre too.", "The remaining notes are on the crystal's structure and ground state.", "The ground state's band edges weren't searched for again with spin–orbit coupling, so its gap with that may be too wide."]}, "run_times": {"this_property": ["Our DFT code, r²SCAN single point with density of states, with its SCF unconverged (48 atoms, 36 k-points, 200-point k-mesh for the density of states, spin-polarised): 27 min on 16 vCPUs (Intel Xeon).", "Our DFT code, r²SCAN single point with density of states (48 atoms, 36 k-points, 200-point k-mesh for the density of states, spin-polarised): 54 min on 32 vCPUs (Intel Xeon).", "Together these used 36 vCPU-hours."]}}